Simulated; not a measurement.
{"formula": "ScMg2Au3", "space_group": "P-3m1", "property": "Bader charges", "method": {"name": "r²SCAN, with Bader's analysis of the density", "program": "our DFT code", "known_error": "In our tests on over 100 crystals, our DFT code's and VASP's mean charges of an element differed by 0.01 e in the median, and by about 0.3 e at most, in perchlorates, where our DFT code's match a calculation with all the electrons."}, "notes": ["Sites are numbered by element in the order of the structure's list, and are given only where an element's atoms differ by 0.05 e or more.", "A Bader charge is not an oxidation state: in a salt it's usually smaller, and in an alloy it also counts how the atoms share the space.", "Our own script averages the atoms' charges, and gives any maximum of the density on a bond between two like atoms of a non-metal or metalloid to those atoms.", "Electrons between the atoms, as in an electride, count as an atom's unless the density has a maximum there.", "The values leave out spin–orbit coupling."], "values": {"mean_charges_e": {"Sc": 1.66, "Mg": 1.61, "Au": -1.63}, "charges_of_unlike_sites_e": {"Au1": -1.58, "Au2": -1.66, "Au3": -1.63}, "mean_basin_volumes_Å3": {"Sc": 10.6, "Mg": 5.8, "Au": 28.8}}, "structure": {"cell": {"a": 4.687, "c": 11.436}, "sites": [["Sc", "2d", "1/3", "2/3", 0.1652], ["Mg", "1a", 0, 0, 0], ["Mg", "1b", 0, 0, 0.5], ["Mg", "2d", "1/3", "2/3", 0.6622], ["Au", "2c", 0, 0, 0.2504], ["Au", "2d", "1/3", "2/3", 0.4146], ["Au", "2d", "1/3", "2/3", 0.9129]], "relaxed_in": "r²SCAN", "starting_structure": "a calculated one from the Alexandria database"}, "ground_state": {"method": "r²SCAN", "program": "our DFT code", "energy_above_hull_meV_per_atom": 8, "magnetic_order": "none"}, "run_times": {"this_property": ["Our DFT code, r²SCAN single point with Bader charges (12 atoms, 540 k-points): 37 s on 4 vCPUs (AMD EPYC)."]}}